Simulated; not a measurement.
{"formula": "ICl", "space_group": "P2_1/c", "property": "relaxed structure and ground state", "method": {"name": "PBE0", "program": "dft", "in_general": "The crystal is relaxed with density functional theory in a plane-wave PAW code, using PBE0, a hybrid functional with a quarter of exact exchange, with spin. DFT starts from a learned potential's guess (PET-MAD or PET-OMat) where that lies near the starting structure, and from the starting structure too where the guess goes far. A few collinear magnetic orders are tried wherever a moment survives, and the relaxation keeps the starting symmetry unless such an order lowers it. All this is at 0 K, for perfectly ordered crystals, without zero-point energy, spin–orbit coupling, a Hubbard U or long-range dispersion forces. Here r²SCAN relaxes each crystal first and searches its magnetic orders. PBE0 then relaxes it again on a coarser k-mesh, and its energy is corrected to the usual mesh by the change that r²SCAN shows between the two. In HSE06, where we tested it, that leaves an error of about 2 meV per atom in an insulator, and up to 20 in a metal. Where both functionals give a crystal no moments and a gap of over 0.15 eV, and r²SCAN shows that the coarser mesh displaces its structure, that is corrected in the same way.", "caveats": ["Here k is in the reciprocal axes of the conventional cell. PBE0 is meant for wide gaps. In our tests, those that it put under 5 eV were 0.5 eV too wide on average, though ZnO's and AgCl's were a little too narrow."]}, "caution": "Some of these results are doubtful; see the notes after them.", "values": {"volume_Å3_per_atom": 45.6, "density_g_per_cm3": 2.96, "formation_energy_eV_per_atom": -0.149, "band_gap_eV": 3.82, "least_direct_gap_eV": 3.9, "magnetic_order": "none"}, "structure": {"cell": {"a": 13.282, "b": 5.028, "c": 11.838, "beta": 112.65}, "sites": [["I", "4e", 0.183, 0.1498, 0.1049], ["I", "4e", 0.2816, 0.5493, 0.8578], ["Cl", "4e", 0.1028, 0.1853, 0.3896], ["Cl", "4e", 0.4327, 0.7528, 0.3325]], "relaxed_in": "PBE0", "starting_structure": "a measured one from the Crystallography Open Database", "before_relaxation": {"space_group": "P2_1/c", "cell": {"a": 12.357, "b": 4.38, "c": 11.9, "beta": 117.45}, "sites": [["I", "4e", 0.179, 0.134, 0.091], ["I", "4e", 0.297, 0.632, 0.861], ["Cl", "4e", 0.084, 0.152, 0.378], ["Cl", "4e", 0.462, 0.642, 0.342]]}}, "measured": ["Measured at an unlisted temperature: a = 12.357 Å, b = 4.380 Å, c = 11.900 Å and β = 117.45° (Wyckoff, Crystal Structures, volume 1, 1963; COD 9008992). The relaxed volume is 27.6% larger. In the measured cell, the relaxed fractional coordinates put the farthest atom 0.58 Å from its measured place. One I atom's nearest Cl in the measured crystal lies at 2.44 Å, and in the relaxed one those two lie 2.50 Å apart. Either the calculation or the measurement may be at fault, since published coordinates are often much less sure than the cell."], "notes_on_the_results": {"notes": ["Relaxed ICl: space group P2_1/c, 16 atoms in the primitive cell, 45.60 Å³ per atom, 2.96 g/cm³", "Neighbours: I1 has 1 Cl at 2.50 Å and 1 I at 2.94 Å (Cl–I–I 179°). I2 has 2 Cl at 2.36 and 2.80 Å and 1 I at 2.94 Å. Cl1 has 2 I at 2.50 and 2.80 Å (103° apart). Cl2 has 1 I at 2.36 Å.", "The strongest bonds, judged by their lengths, form chains, and the shortest contact between those is Cl–Cl at 4.00 Å.", "DFT ends in this structure both from the starting structure and from a learned potential's guess. Those two relaxations were in r²SCAN, from whose result PBE0 went on.", "Formation energy: −0.149 eV per atom, from solid I₂ (space group Cmce) and Cl₂ molecules.", "Magnetism: no moments.", "r²SCAN had relaxed the crystal to 37.33 Å³ per atom.", "Band gap (PBE0): 3.82 eV, indirect, from the zone-boundary point k = (0.5, 0, 0) to a point near k = (0.37, 0, −0.53). At their nearest, the two edges' k-points lie 0.25 Å⁻¹ apart. The least direct gap is 3.90 eV, at a point near k = (0.51, 0, −0.27). On this structure r²SCAN's gap is 2.30 eV, and its least direct gap is 2.38 eV. Here k is in the reciprocal axes of the conventional cell. PBE0 is meant for wide gaps. In our tests, those that it put under 5 eV were 0.5 eV too wide on average, though ZnO's and AgCl's were a little too narrow."], "on_the_method": {"caveats": ["Its layers, chains or molecules are all but unbound in this functional, so its volume probably depends on where the relaxation stopped."]}}, "run_times": {"this_calculation": ["r²SCAN single point, 3 runs (16 atoms): from 7 s (12 k-points) to 17 s (24 k-points, spin-polarised) on 4 vCPUs (AMD EPYC), summing to 39 s.", "r²SCAN single point (16 atoms, 60 k-points): 18 s on 16 vCPUs (Intel Xeon).", "r²SCAN relaxation, 4 runs (16 atoms): from 8 s (15 k-points, 6 steps) to 20 s (18 k-points, 12 steps) on 16 vCPUs (AMD EPYC), summing to 56 s.", "PBE0 relaxation, 2 runs (16 atoms): 54 s (12 k-points, 2 steps) and 4.8 min (15 k-points, 15 steps) on 16 vCPUs.", "r²SCAN single point with band energies, 3 runs (16 atoms, 16 k-points): from 18 s (bands at 33 k-points) to 27 s (bands at 63 k-points) on 16 vCPUs (Intel Xeon), summing to 67 s.", "PBE0 single point with band energies (16 atoms, 18 k-points, bands at 3 k-points): 38 s on 32 vCPUs (AMD EPYC).", "Together these used 2.5 vCPU-hours."]}}